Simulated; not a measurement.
{"formula": "PaOBr", "space_group": "R-3m", "property": "relaxed structure and formation energy", "method": {"name": "r²SCAN+rVV10", "program": "dft", "known_error": "On compounds of Pa to Cm in our tests, with or without rVV10, it missed over 50 measured formation enthalpies by 0.07 to 0.08 eV per atom and 147 volumes by 2.2% on average. Its competing phases and elements may have used any of our builds. Put on one zero, their energies agreed within 0.13 meV per atom in nine of ten, but about one magnetic run in fifty ended in another state."}, "notes": ["The values with spin–orbit coupling rest on a further run, with no atom moved and the spins started along c. All the others leave it out. With Pa to Cm we haven't tested the coupling's effect on the formation energy against measurement, and it can differ much between functionals and between programs.", "The hull is built from a list of measured and predicted phases of these elements, in the same method. Most of those were relaxed by a learned potential and then loosely by DFT, which in a few left the potential's cell as it was.", "In our tests the cohesive energies of Th to Cm missed by up to 1 eV per atom.", "The formation energy is relative to tetragonal Pa, O₂ molecules and solid Br₂.", "Few compounds of Pa have been made, so a missing competing phase is likelier than usual.", "A partly filled 5f shell has several states in r²SCAN, and a calculation can end in one that is up to 0.1 eV per atom above the lowest, with another gap and another ranking of the magnetic orders.", "The moments on protactinium are the spins alone, without the orbital moment, which opposes the spin and is usually as large or larger. The real moments on protactinium, and their order, may be quite different, or they may vanish.", "Protactinium has no stable isotope, so this crystal is radioactive.", "r²SCAN+rVV10 can choose the wrong magnetic order, or give one to a crystal that really has none."], "caution": "Some of these results are doubtful; see the notes after them.", "structure": {"cell": {"a": 3.927, "c": 29.987}, "sites": [["Pa", "6c", 0, 0, 0.2119], ["O", "6c", 0, 0, 0.1321], ["Br", "6c", 0, 0, 0.3856]], "relaxed_in": "r²SCAN+rVV10", "before_relaxation": {"source": "a calculated one from the Alexandria database", "space_group": "R-3m", "cell": {"a": 3.929, "c": 32.374}, "sites": [["Pa", "6c", 0, 0, 0.2096], ["O", "6c", 0, 0, 0.1356], ["Br", "6c", 0, 0, 0.3926]]}}, "values": {"formation_energy_eV_per_atom": -2.662, "energy_above_hull_meV_per_atom": 12, "cohesive_energy_eV_per_atom": 6.39, "band_gap_eV": 0.26, "gap_is_direct": false, "least_direct_gap_eV": 0.31, "density_g_per_cm3": 8.14, "volume_Å3_per_atom": 22.24, "magnetic_order": "antiferromagnetic", "kind_of_order_is_decided_in_this_method": true, "net_moment_μB_per_formula_unit": 0.0, "formation_energy_with_spin_orbit_eV_per_atom": -2.657, "band_gap_with_spin_orbit_eV": 0.23, "dimensions_of_bonding": 2, "is_polar": false, "nearest_neighbours_Å": {"Pa–O": 2.29, "Pa–Br": 3.07}, "neighbours": {"Pa": "4 O (3 at 2.29 and 1 at 2.39 Å) and 3 Br at 3.07 Å", "O": "4 Pa (3 at 2.29 and 1 at 2.39 Å)", "Br": "3 Pa at 3.07 Å"}, "shortest_distances_of_other_pairs_Å": {"Pa–Pa": 3.53}, "lowest_mixture_of_other_formulas": [{"formula": "PaOBr2", "space_group": "R3m", "share_of_atoms": 0.667, "formation_energy_eV_per_atom": -2.555, "structure_is_from": "Alexandria"}, {"formula": "PaO2", "space_group": "Fm-3m", "share_of_atoms": 0.25, "formation_energy_eV_per_atom": -3.884, "structure_is_from": "the Materials Project"}, {"formula": "Pa", "share_of_atoms": 0.083}], "energy_above_that_mixture_meV_per_atom": 12}, "notes_on_the_results": {"notes": ["DFT reaches this structure both by itself and after a learned potential has taken the relaxation's first steps. No distortion of lower symmetry was looked for, except any that an order of spins or orbitals brings, so the crystal may be unstable against one.", "Through its 4 O and 3 Br, Pa shares edges with 9 Pa.", "The strongest bonds, judged by their lengths, form layers, and the shortest contact between those is Br–Br at 3.87 Å.", "Learned potentials relaxed some other structures of this formula and put them higher, and DFT didn't calculate them, so one may still be lower.", "In its magnetic order, a distortion strains the crystal by up to 0.5% and shifts atoms by up to 0.06 Å, which is averaged out in the structure that is given. Before that averaging, half of Pa has 4 O (1 at 2.28, 2 at 2.32 and 1 at 2.43 Å) and half has 4 O (2 at 2.26, 1 at 2.30 and 1 at 2.36 Å).", "Its gap is called direct or indirect in the zone of the magnetic cell, which is 4 times as large as the crystal's primitive cell and folds its bands. r²SCAN puts the filled 5f levels of protactinium too high and the empty ones too low, so the real gap may be much wider than r²SCAN's, as it was by 1.5 to 2 eV in our tests of three dioxides.", "Spin–orbit coupling changes the gap by at most a third, and on average narrows the direct gaps by under a third of the least one, so the bands are taken not to be inverted by it."]}, "run_times": {"relaxation_and_ground_state": ["The learned potential PET-MAD, first guess at the structure, which DFT may not use (6 atoms): 22 s on 4 vCPUs (AMD EPYC).", "r²SCAN+rVV10 single point, 10 runs: from 14 s (6 atoms, 169 k-points, spin-polarised, light settings) to 26 s (6 atoms, 196 k-points, spin-polarised, light settings) on 4 vCPUs (Intel Xeon), summing to 2.9 min.", "r²SCAN+rVV10 single point, 8 runs (spin-polarised, light settings): from 6 s (12 atoms, 64 k-points) to 50 s (24 atoms, 64 k-points) on 16 vCPUs (Intel Xeon), summing to 2.3 min.", "r²SCAN+rVV10 relaxation, 5 runs (spin-polarised): from 17 s (6 atoms, 432 k-points, 8 steps) to 50 s (24 atoms, 40 k-points, 8 steps) on 16 vCPUs (Intel Xeon), summing to 2.7 min.", "r²SCAN+rVV10 relaxation, 2 runs (6 atoms, spin-polarised): 25 s (98 k-points, 6 steps) and 28 s (121 k-points, 2 steps) on 4 vCPUs (Intel Xeon).", "r²SCAN+rVV10 single point, 3 runs (spin-polarised, light settings): from 48 s (6 atoms, 169 k-points) to 86 s (12 atoms, 100 k-points) on 4 vCPUs (Intel Xeon), summing to 3.4 min.", "r²SCAN+rVV10 single point with band energies, 3 runs (24 atoms, spin-polarised): from 25 s (40 k-points, bands at 11 k-points) to 1.8 min (80 k-points, bands at 74 k-points) on 16 vCPUs (Intel Xeon), summing to 3.7 min.", "r²SCAN+rVV10+SOC single point with band energies, 2 runs (24 atoms, 40 k-points): 2.5 min (bands at 11 k-points) and 3.2 min (with a search for the band edges over many further k-points) on 16 vCPUs (Intel Xeon).", "Together these used 4.3 vCPU-hours."]}}